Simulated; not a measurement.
{"series": "Ru in place of Al at the interfaces of NiAl (CsCl type)", "what_changes": "the other material or the faces that meet", "about": "These values are gathered from the members' own records, and the series may have further members that aren't given here. A pair of members is compared in the methods that have both. The methods disagree on it if two put it in opposite orders, each by more than any stated margin, and it's otherwise too close to tell if one is within that margin. Signs are counted likewise. A percentage is null where the mean size is within the margin. Agreement between methods doesn't show that they're right.", "quantities": [{"quantity": "segregation energy, in eV: the guest's lowest form at the interface less its lowest in the bulk, so negative where it's bound", "methods_and_checks": [{"for": ["coincidence interface of NiAl(110) with two sheets of graphene"], "about": "r²SCAN+rVV10 relaxations, from a learned potential's search, with the other methods as single points on those structures, scaled to their own lattices. They're at 0 K, with one guest in a small periodic cell. A guest is kept to its named sort of site, in the bulk too, though it may prefer another. In our tests on 6 cases at interfaces, twice the area moved the lowest segregation energy by 0.04 eV on average (8% of the mean size, and at most 0.11 eV), and the change in the work of separation by 0.07 eV on average (8% of the mean size, and at most 0.18 eV). Harder searches on other potentials found a form over 0.05 eV lower, in the bulk or at the interface, in none of 20 random cases, and on the faces in 4 of 20. None of those tests had a compound wire or SiO2. Too few measurements could be compared to pass or fail our segregation energies at interfaces. Against the only one, a loosely measured enthalpy at Al's interface with Al₂O₃, r²SCAN bound the guest too weakly, by 57% of the measured size."}, {"for": ["coincidence interface of NiAl(110) with Si-terminated 3C-SiC(111)", "coincidence interface of NiAl(110) with Ru(0001)", "coincidence interface of NiAl(110) with bcc Ta(110)", "coincidence interface of NiAl(110) with N-terminated wurtzite AlN(000-1)", "coincidence interface of NiAl(110) with Ta-terminated WC-type TaN(0001)", "coincidence interface of NiAl(110) with O-terminated α-quartz SiO2(0001)"], "about": "r²SCAN relaxations, from a learned potential's search, with the other methods as single points on those structures, scaled to their own lattices. They're at 0 K, with one guest in a small periodic cell. A guest is kept to its named sort of site, in the bulk too, though it may prefer another. In our tests on 6 cases at interfaces, twice the area moved the lowest segregation energy by 0.04 eV on average (8% of the mean size, and at most 0.11 eV), and the change in the work of separation by 0.07 eV on average (8% of the mean size, and at most 0.18 eV). Harder searches on other potentials found a form over 0.05 eV lower, in the bulk or at the interface, in none of 20 random cases, and on the faces in 4 of 20. None of those tests had a compound wire or SiO2. Too few measurements could be compared to pass or fail our segregation energies at interfaces. Against the only one, a loosely measured enthalpy at Al's interface with Al₂O₃, r²SCAN bound the guest too weakly, by 57% of the measured size."}], "members": [{"member": "coincidence interface of NiAl(110) with two sheets of graphene", "r²SCAN+rVV10": -0.04, "rev-vdW-DF2": 0.0, "RPBE+D4": 0.0}, {"member": "coincidence interface of NiAl(110) with Si-terminated 3C-SiC(111)", "r²SCAN": -0.82, "PBEsol": -0.78, "RPBE": -0.6}, {"member": "coincidence interface of NiAl(110) with Ru(0001)", "r²SCAN": -0.27, "PBEsol": -0.29, "RPBE": -0.25}, {"member": "coincidence interface of NiAl(110) with bcc Ta(110)", "r²SCAN": -1.13, "PBEsol": -1.08, "RPBE": -1.0}, {"member": "coincidence interface of NiAl(110) with N-terminated wurtzite AlN(000-1)", "note": "The clean interface already has Ni on a site of the crystal's Al (2.8 Å from the plane). Sites here are named by their atoms in the clean cell. So a guest or vacancy in such an atom's place is really on the other sublattice, and its binding includes that antisite's removal, while the other element in its place restores the crystal's order.", "r²SCAN": -0.75, "PBEsol": -0.68, "RPBE": -0.67}, {"member": "coincidence interface of NiAl(110) with Ta-terminated WC-type TaN(0001)", "r²SCAN": -1.6, "PBEsol": -1.55, "RPBE": -1.47}, {"member": "coincidence interface of NiAl(110) with O-terminated α-quartz SiO2(0001)", "note": "The clean interface already has Ni on sites of the crystal's Al (1.3 to 1.6 Å from the plane). Sites here are named by their atoms in the clean cell. So a guest or vacancy in such an atom's place is really on the other sublattice, and its binding includes that antisite's removal, while the other element in its place restores the crystal's order.", "r²SCAN": -0.28, "PBEsol": -0.17, "RPBE": -0.28}], "agreement": {"margin": 0.05, "all methods": {"on_each_member's_sign": {"agree": 6, "disagree": 0, "too_close_to_tell": 1}, "on_each_pair's_order": {"agree": 13, "disagree": 1, "too_close_to_tell": 1}}, "PBEsol against r²SCAN": {"on_each_member's_sign": {"agree": 6, "disagree": 0}, "on_each_pair's_order": {"agree": 14, "disagree": 0, "too_close_to_tell": 1}, "mean_difference": 0.05, "mean_absolute_difference_as_percent_of_the_mean_size": 7.0, "mean_absolute_difference_in_changes_between_members_as_percent_of_their_mean_size": 8.0}, "RPBE against r²SCAN": {"on_each_member's_sign": {"agree": 6, "disagree": 0}, "on_each_pair's_order": {"agree": 13, "disagree": 1, "too_close_to_tell": 1}, "mean_difference": 0.0967, "mean_absolute_difference_as_percent_of_the_mean_size": 12.0, "mean_absolute_difference_in_changes_between_members_as_percent_of_their_mean_size": 16.0}}}, {"quantity": "change in the ideal work of separation, in eV for each guest, when the interface is parted into two free faces, with the guest on the face of the wire", "methods_and_checks": [{"for": ["coincidence interface of NiAl(110) with two sheets of graphene"], "about": "r²SCAN+rVV10 relaxations, from a learned potential's search, with the other methods as single points on those structures, scaled to their own lattices. They're at 0 K, with one guest in a small periodic cell. A guest is kept to its named sort of site, in the bulk too, though it may prefer another. In our tests on 6 cases at interfaces, twice the area moved the lowest segregation energy by 0.04 eV on average (8% of the mean size, and at most 0.11 eV), and the change in the work of separation by 0.07 eV on average (8% of the mean size, and at most 0.18 eV). Harder searches on other potentials found a form over 0.05 eV lower, in the bulk or at the interface, in none of 20 random cases, and on the faces in 4 of 20. None of those tests had a compound wire or SiO2. This sort missed its lab check, of the sign of a guest's effect on adhesion. With the guest in the lowest form that counted on either face, r²SCAN (in some cases r²SCAN+rVV10) had the right sign in 12 of 13 cases where it lowers a measured adhesion, and in 6 of 11 where it raises one (3 of 11 before we found values on oxides' faces unsound, and stopped counting them). With the guest kept on the wire's face those were 9 of 13 and 9 of 11. Most of the measurements are loose, and a bare face can be far more reactive than a real one."}, {"for": ["coincidence interface of NiAl(110) with Si-terminated 3C-SiC(111)", "coincidence interface of NiAl(110) with Ru(0001)", "coincidence interface of NiAl(110) with bcc Ta(110)", "coincidence interface of NiAl(110) with N-terminated wurtzite AlN(000-1)", "coincidence interface of NiAl(110) with Ta-terminated WC-type TaN(0001)", "coincidence interface of NiAl(110) with O-terminated α-quartz SiO2(0001)"], "about": "r²SCAN relaxations, from a learned potential's search, with the other methods as single points on those structures, scaled to their own lattices. They're at 0 K, with one guest in a small periodic cell. A guest is kept to its named sort of site, in the bulk too, though it may prefer another. In our tests on 6 cases at interfaces, twice the area moved the lowest segregation energy by 0.04 eV on average (8% of the mean size, and at most 0.11 eV), and the change in the work of separation by 0.07 eV on average (8% of the mean size, and at most 0.18 eV). Harder searches on other potentials found a form over 0.05 eV lower, in the bulk or at the interface, in none of 20 random cases, and on the faces in 4 of 20. None of those tests had a compound wire or SiO2. This sort missed its lab check, of the sign of a guest's effect on adhesion. With the guest in the lowest form that counted on either face, r²SCAN (in some cases r²SCAN+rVV10) had the right sign in 12 of 13 cases where it lowers a measured adhesion, and in 6 of 11 where it raises one (3 of 11 before we found values on oxides' faces unsound, and stopped counting them). With the guest kept on the wire's face those were 9 of 13 and 9 of 11. Most of the measurements are loose, and a bare face can be far more reactive than a real one."}], "members": [{"member": "coincidence interface of NiAl(110) with two sheets of graphene", "r²SCAN+rVV10": 0.01, "rev-vdW-DF2": 0.01, "RPBE+D4": -0.01}, {"member": "coincidence interface of NiAl(110) with Si-terminated 3C-SiC(111)", "note": "In r²SCAN, PBEsol and RPBE, on the faces, the cell without the guest is magnetic, and the guest can change its moments. ", "r²SCAN": 0.64, "PBEsol": 0.61, "RPBE": 0.44}, {"member": "coincidence interface of NiAl(110) with Ru(0001)", "note": "The clean NiAl parts more easily within itself, so this isn't where the joint would break, and its own atoms may also gain by staying on the other face.", "r²SCAN": 0.18, "PBEsol": 0.21, "RPBE": 0.18}, {"member": "coincidence interface of NiAl(110) with bcc Ta(110)", "note": "The clean NiAl parts more easily within itself, so this isn't where the joint would break, and its own atoms may also gain by staying on the other face.", "r²SCAN": 1.06, "PBEsol": 1.02, "RPBE": 0.95}, {"member": "coincidence interface of NiAl(110) with N-terminated wurtzite AlN(000-1)", "note": "In r²SCAN, PBEsol and RPBE, on the faces, the cell without the guest is magnetic, and the guest can change its moments. The clean NiAl parts more easily within itself, so this isn't where the joint would break, and its own atoms may also gain by staying on the other face. The clean interface already has Ni on a site of the crystal's Al (2.8 Å from the plane). Sites here are named by their atoms in the clean cell. So a guest or vacancy in such an atom's place is really on the other sublattice, and its binding includes that antisite's removal, while the other element in its place restores the crystal's order.", "r²SCAN": -0.01, "PBEsol": 0.14, "RPBE": 0.04}, {"member": "coincidence interface of NiAl(110) with Ta-terminated WC-type TaN(0001)", "note": "In r²SCAN, on the faces, the cell without the guest is magnetic, which may be an artefact. The clean NiAl parts more easily within itself, so this isn't where the joint would break, and its own atoms may also gain by staying on the other face.", "r²SCAN": 1.46, "PBEsol": 1.43, "RPBE": 1.35}, {"member": "coincidence interface of NiAl(110) with O-terminated α-quartz SiO2(0001)", "note": "In r²SCAN, PBEsol and RPBE, on the faces, the cell without the guest is magnetic, and the guest can change its moments. The clean NiAl parts more easily within itself, so this isn't where the joint would break, and its own atoms may also gain by staying on the other face. So its faces are metastable, and the value of a guest that disturbs them is unsure by up to about 1.0 eV. The bare oxygen-rich face is far more reactive than a real one, and the lowest way of pairing its oxygens wasn't searched for. The clean interface already has Ni on sites of the crystal's Al (1.3 to 1.6 Å from the plane). Sites here are named by their atoms in the clean cell. So a guest or vacancy in such an atom's place is really on the other sublattice, and its binding includes that antisite's removal, while the other element in its place restores the crystal's order.", "r²SCAN": -1.04, "PBEsol": -1.03, "RPBE": -0.9}], "agreement": {"margin": 0.05, "all methods": {"on_each_member's_sign": {"agree": 5, "disagree": 0, "too_close_to_tell": 2}, "on_each_pair's_order": {"agree": 15, "disagree": 0}}, "PBEsol against r²SCAN": {"on_each_member's_sign": {"agree": 5, "disagree": 0, "too_close_to_tell": 1}, "on_each_pair's_order": {"agree": 15, "disagree": 0}, "mean_difference": 0.015, "mean_absolute_difference_as_percent_of_the_mean_size": 6.6, "mean_absolute_difference_in_changes_between_members_as_percent_of_their_mean_size": 7.2}, "RPBE against r²SCAN": {"on_each_member's_sign": {"agree": 5, "disagree": 0, "too_close_to_tell": 1}, "on_each_pair's_order": {"agree": 15, "disagree": 0}, "mean_difference": -0.0383, "mean_absolute_difference_as_percent_of_the_mean_size": 13.9, "mean_absolute_difference_in_changes_between_members_as_percent_of_their_mean_size": 14.2}}}, {"quantity": "change in the ideal work of separation, in eV for each guest, when the interface is parted into two free faces, with the guest on the face of the other material", "methods_and_checks": ["r²SCAN relaxations, from a learned potential's search, with the other methods as single points on those structures, scaled to their own lattices. They're at 0 K, with one guest in a small periodic cell. A guest is kept to its named sort of site, in the bulk too, though it may prefer another. In our tests on 6 cases at interfaces, twice the area moved the lowest segregation energy by 0.04 eV on average (8% of the mean size, and at most 0.11 eV), and the change in the work of separation by 0.07 eV on average (8% of the mean size, and at most 0.18 eV). Harder searches on other potentials found a form over 0.05 eV lower, in the bulk or at the interface, in none of 20 random cases, and on the faces in 4 of 20. None of those tests had a compound wire or SiO2. This sort missed its lab check, of the sign of a guest's effect on adhesion. With the guest in the lowest form that counted on either face, r²SCAN (in some cases r²SCAN+rVV10) had the right sign in 12 of 13 cases where it lowers a measured adhesion, and in 6 of 11 where it raises one (3 of 11 before we found values on oxides' faces unsound, and stopped counting them). With the guest kept on the wire's face those were 9 of 13 and 9 of 11. Most of the measurements are loose, and a bare face can be far more reactive than a real one."], "members": [{"member": "coincidence interface of NiAl(110) with Si-terminated 3C-SiC(111)", "note": "In r²SCAN, PBEsol and RPBE, on the faces, the cell without the guest is magnetic, and the guest can change its moments. ", "r²SCAN": 1.45, "PBEsol": 1.54, "RPBE": 0.87}, {"member": "coincidence interface of NiAl(110) with bcc Ta(110)", "note": "The clean NiAl parts more easily within itself, so this isn't where the joint would break, and its own atoms may also gain by staying on the other face.", "r²SCAN": 1.35, "PBEsol": 1.74, "RPBE": 0.98}, {"member": "coincidence interface of NiAl(110) with Ta-terminated WC-type TaN(0001)", "note": "In r²SCAN, on the faces, the cell without the guest is magnetic, which may be an artefact. The clean NiAl parts more easily within itself, so this isn't where the joint would break, and its own atoms may also gain by staying on the other face.", "r²SCAN": 1.68, "PBEsol": 2.08, "RPBE": 1.28}], "agreement": {"margin": 0.05, "all methods": {"on_each_member's_sign": {"agree": 3, "disagree": 0}, "on_each_pair's_order": {"agree": 2, "disagree": 1}}, "PBEsol against r²SCAN": {"on_each_member's_sign": {"agree": 3, "disagree": 0}, "on_each_pair's_order": {"agree": 2, "disagree": 1}, "mean_difference": 0.293, "mean_absolute_difference_as_percent_of_the_mean_size": 19.6, "mean_absolute_difference_in_changes_between_members_as_percent_of_their_mean_size": 93.9}, "RPBE against r²SCAN": {"on_each_member's_sign": {"agree": 3, "disagree": 0}, "on_each_pair's_order": {"agree": 2, "disagree": 1}, "mean_difference": -0.45, "mean_absolute_difference_as_percent_of_the_mean_size": 30.1, "mean_absolute_difference_in_changes_between_members_as_percent_of_their_mean_size": 63.6}}}]}